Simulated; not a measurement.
{"series": "Scattering at Cu2Al3(11-20), with about 8 annealed adsorbed atoms on each nm²", "what_changes": "the element", "about": "These values are gathered from the members' own records, and the series may have further members that aren't given here. A pair of members is compared in the methods that have both. The methods disagree on it if two put it in opposite orders, each by more than any stated margin, and it's otherwise too close to tell if one is within that margin. Signs are counted likewise. A percentage is null where the mean size is within the margin. Agreement between methods doesn't show that they're right.", "quantities": [{"quantity": "drift_lost", "methods_and_checks": ["Plane-wave PAW DFT in the DFT code gave the probabilities with which the face reflects each Bloch state at the Fermi level of a half-infinite crystal into each other one. Boltzmann's equation then gave what that costs a current along the face, with the crystal's own band velocities and one mean free path for all states. Nothing is fitted. Structures were relaxed in r²SCAN (with rVV10 under a sheet), in cells about 1 nm wide, but for steps and ordered layers. A learned potential first relaxed any defects and roughness, and annealed or melted any cover that was laid at random, which may have ordered. All methods share those structures. Faces and their endings were chosen by their geometry, and not by their energies. drift_lost is 0 for a face that keeps every electron's velocity along it, and 1 for a diffuse one, and it passes 1 where electrons are turned back. One minus it is the specularity that gives a thick film the same resistivity under Fuchs' boundary condition on this crystal's own Fermi surface. That isn't the one that the free-electron formula would fit, nor the share that keeps its wavevector. The added resistivity times the thickness is for one such face on a film that is much thicker than the mean free path, and doesn't depend on that path. Both are means over the current's directions in the face, unless one is named. A point defect's cross-section is the rise in drift_lost over the flat bare face's, times the area for each defect. The atoms are frozen. Left out are roughness on scales beyond the cell, any conduction by surface states or by a covering layer itself, collisions while an electron lingers at the face, and a thin film's own quantised bands. This method missed its lab check. The main method differed from 14 measured rises in resistivity of thin single-crystal films, of 6 elemental metals, by a factor of 1.8 on average (all too low), with a guessed roughness or cover and the other face diffuse. In the one magnet it was over fourfold too low. It differed from 12 measured effects of covering or roughening a face by a factor of 2.0 on average, and on differences between one metal's covers did hardly better than predicting none. Nearly all of those measurements are from one laboratory. No compound has a firm check. Earlier calculations of scattering at faces missed too. For adsorbates in eight small cells, a cutoff of 570 eV, a thicker slab and a denser self-consistent mesh each moved drift_lost by at most 1.5%, four times the summed k-points by at most 3% (but one bare face's by 7%), and a deeper and finer relaxation by at most 6%. Cells 1.5 times as wide moved it by at most 3% for four rough faces and by +13% for an oxidised one, and raised four lone adsorbates' cross-sections by 0 to 23%. A smearing of 0.2 eV can itself change a face's reflections. Quantum wave packets, in tight-binding models fitted to DFT, were run on wide unrelaxed films 4 to 10 nm thick, with a lifetime of 15 fs. Their rise over the bulk's resistivity was the following multiple of this model's for the same finite film: 1.07 to 1.4 for rough Cu(111) and Cu(100), 1.4 to 1.6 for rough Rh(111), 1.6 to 2.4 for rough Mo(100), 0.8 to 0.9 for flat Cu(111), 1.2 to 1.3 for flat Rh(111), and 1.6 to 1.9 for flat Mo(100). On flat Cu(100) they gave a rise of 2 to 4%, where this model gives under 0.5%."], "members": [{"member": "flat and bare", "r²SCAN": 0.306, "PBEsol": 0.276, "LAK": 0.323}, {"member": "about 8 O atoms on each nm², laid at random and annealed", "note": "Its own record has a doubt.", "r²SCAN": 0.709, "PBEsol": 0.691, "LAK": 0.711}], "agreement": {"margin": 0.02, "all methods": {"on_each_member's_sign": {"agree": 2, "disagree": 0}, "on_each_pair's_order": {"agree": 1, "disagree": 0}}, "PBEsol against r²SCAN": {"on_each_member's_sign": {"agree": 2, "disagree": 0}, "on_each_pair's_order": {"agree": 1, "disagree": 0}, "mean_difference": -0.024, "mean_absolute_difference_as_percent_of_the_mean_size": 4.7, "mean_absolute_difference_in_changes_between_members_as_percent_of_their_mean_size": 3.0}, "LAK against r²SCAN": {"on_each_member's_sign": {"agree": 2, "disagree": 0}, "on_each_pair's_order": {"agree": 1, "disagree": 0}, "mean_difference": 0.0095, "mean_absolute_difference_as_percent_of_the_mean_size": 1.9, "mean_absolute_difference_in_changes_between_members_as_percent_of_their_mean_size": 3.7}}}]}